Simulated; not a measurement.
{"formula": "SrHfCl6", "space_group": "R-3", "property": "band gap", "method": {"name": "HSE06, without phonons or spin–orbit coupling, but for the values that name the coupling", "program": "dft"}, "notes": ["HSE06's band edges were sought on its k-mesh, at points where the ground state's bands lie at or near their edges, and where its own levels pointed to a narrower gap. So a place that symmetry doesn't fix is usually taken from those bands, and is only rough.", "The change that spin–orbit coupling makes to the gap is from HSE06 made self-consistent with it.", "Coordinates of k are in the reciprocal axes of the conventional cell."], "caution": "The crystal's structure or ground state is in some doubt; see the notes after the results.", "values": {"band_gap_eV": 5.5, "gap_type": "indirect", "valence_top_at": "near k = (0.29, −0.1, 0.67)", "conduction_bottom_at": "zone-boundary point k = (0, 0.5, 1)", "least_direct_gap_eV": 5.61, "least_direct_gap_at": "near k = (0.43, −0.19, 0.53)", "band_gap_with_spin_orbit_eV": 5.43, "least_direct_gap_with_spin_orbit_eV": 5.52}, "structure": {"cell": {"a": 6.49, "c": 18.228}, "sites": [["Sr", "3a", 0, 0, 0], ["Hf", "3b", 0, 0, 0.5], ["Cl", "18f", 0.0313, 0.3242, 0.423]], "relaxed_in": "r²SCAN+rVV10", "starting_structure": "a calculated one, made by putting other elements into a structure from the Materials Project or the Crystallography Open Database and relaxing it with the learned potential PET-OMat"}, "ground_state": {"method": "r²SCAN+rVV10", "program": "dft", "energy_above_hull_meV_per_atom": 12, "band_gap_eV": 4.55, "band_gap_with_spin_orbit_eV": 4.49, "magnetic_order": "none"}, "notes_on_the_results": {"notes": ["The remaining notes are on the crystal's structure and ground state.", "Another structure of this formula, one built by analogy with a form of SrPtCl₆, in space group C2/c, lies 12 meV per atom below the crystal."], "on_the_method": {"known_error": "In our tests on ten ionic halides to which it gave 4 to 6 eV, HSE06 was 1.1 to 2.6 eV narrower than the measured band gap."}}, "run_times": {"this_property": ["HSE06 single point with band energies, 2 runs (8 atoms): 7 s (16 k-points, bands at 2 k-points) and 14 s (25 k-points, bands at 6 k-points) on 16 vCPUs (Intel Xeon).", "HSE06+SOC single point with band energies (8 atoms, 16 k-points, bands at 2 k-points): 66 s on 16 vCPUs (Intel Xeon).", "Together these used 23 vCPU-minutes."]}}